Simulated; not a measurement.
{"formula": "Ba2MgPd4Ga3", "space_group": "P-4m2", "property": "orbital make-up of the electronic states", "method": {"name": "r²SCAN, with Löwdin's projections of the states", "program": "our DFT code", "known_error": "In our tests on 61 crystals, our DFT code and VASP agreed within 0.05 eV on a centre and 1 point on a share nine times in ten, but another choice of orbitals often changes a share by 10 to 60% of itself, and typically moves a centre by 0.1 eV, or by 0.3 for an early metal's d and 0.7 for a metal's p."}, "notes": ["Our DFT code projects the states on free atoms' orbitals, made orthogonal by Löwdin's method, and our own script averages over energy, so counts and shares are approximate.", "A shell's centre is the mean energy of the middle 80% of its filled states, over all its element's atoms, and its marks are the means around their 10% and 90% points. Its count includes its share of the bonds, so a formally empty shell has one too.", "Energies are from the Fermi level, and states are counted down to −12 eV, or −17 for Ba 5p, Ga 4s and Ga 4p. A shell may have gaps between its marks, so its centre is a mean and needn't be a level. Weight in a distant band can pull a mark far out, and the centre too.", "Densities of states are of both spins, and are converged to about 5%, except beside narrow peaks and in dips. Those at the Fermi level are averaged over about 0.1 eV, so beside a steep edge they take in its tail.", "The rest of the states lies in shells that aren't named, such as most elements' outer s, or in no orbital, as between the atoms. Most metals' empty p shells aren't projected on, so their neighbours' counts and shares take in part of that weight.", "The empty d shell of Ba is projected on for the shares, and not for the counts.", "The d shell of Ba is wide enough to take in part of the neighbours' states, so its weight at the Fermi level can be too high.", "These states are calculated without spin–orbit coupling, which would split Ba 5p."], "values": {"filled_shells": {"Ba 5p": {"electrons_per_atom": 5.9, "centre_eV": -13.53, "lower_mark_eV": -13.7, "upper_mark_eV": -12.6}, "Pd 4d": {"electrons_per_atom": 9.4, "centre_eV": -3.18, "lower_mark_eV": -4.2, "upper_mark_eV": -2.3}, "Ga 4s": {"electrons_per_atom": 1.4, "centre_eV": -6.28, "lower_mark_eV": -7.6, "upper_mark_eV": -1.5}, "Ga 4p": {"electrons_per_atom": 2.3, "centre_eV": -2.52, "lower_mark_eV": -5.6, "upper_mark_eV": -0.3}}, "states_at_the_fermi_level_per_eV_per_atom": 0.5, "mean_states_per_eV_per_atom_in_ranges_from_the_fermi_level": {"−1.5 to 0 eV": 0.39, "−0.3 to 0 eV": 0.53, "0 to 0.3 eV": 0.5, "0 to 1.5 eV": 0.55}, "shares_at_the_fermi_level_percent": {"Ga 4p": 41, "Ba 5d": 21, "Pd 4d": 18, "Ga 4s": 5, "the rest": 16}, "states_at_the_fermi_level_per_eV_per_atom_of_its_element": {"Ba 5d": 0.54, "Pd 4d": 0.22, "Ga 4s": 0.081, "Ga 4p": 0.68}}, "structure": {"cell": {"a": 4.506, "c": 10.676}, "sites": [["Ba", "2g", 0, 0.5, 0.2578], ["Mg", "1a", 0, 0, 0], ["Pd", "1c", 0.5, 0.5, 0.5], ["Pd", "1d", 0, 0, 0.5], ["Pd", "2g", 0, 0.5, 0.8651], ["Ga", "1b", 0.5, 0.5, 0], ["Ga", "2g", 0, 0.5, 0.6132]], "relaxed_in": "r²SCAN", "starting_structure": "a calculated one from the Alexandria database"}, "ground_state": {"method": "r²SCAN", "program": "our DFT code", "energy_above_hull_meV_per_atom": 43, "magnetic_order": "none"}, "notes_on_the_results": {"notes": ["Within 1.5 eV of the Fermi level the density of states, per eV and atom and averaged over about 0.1 eV, is highest (0.68) at +0.70 eV. Within 1.5 eV of the Fermi level it is lowest (0.23) at −1.40 eV."]}, "run_times": {"this_property": ["Our DFT code, r²SCAN single point with density of states, 2 runs (10 atoms, 256 k-points, 1,350-point k-mesh for the density of states): 34 to 36 s each on 16 vCPUs (AMD EPYC).", "Of these, the runs added for the analysis of the shells (methods run: r²SCAN) used 9.6 vCPU-minutes.", "Of these, the runs added for the analysis of the Fermi level (methods run: r²SCAN) used 9.1 vCPU-minutes.", "A calculation may also rest on runs that weren't added for it."]}}